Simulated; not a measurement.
{"property": "adsorption energy", "adsorbate": "HCl", "adsorbate_name": "hydrogen chloride", "adsorbate_formula": "HCl", "surface": "bare monoclinic HfO₂(-111)", "series": ["Adsorption of the hydrides of Si, P, S and Cl on bare monoclinic HfO₂(-111), changing the element", "Adsorption of the hydrogen halides on bare monoclinic HfO₂(-111), changing the halogen", "Adsorption of chlorinating gases on bare monoclinic HfO₂(-111), changing the gas", "Adsorption of HCl on bare oxides, changing the oxide", "Adsorption of HCl on bare HfO₂, changing its form and face", "Adsorption of HCl on monoclinic HfO₂(-111), changing how the surface is ended"], "definition": "The energy of the slab with one adsorbate, less those of the relaxed clean slab and the free adsorbate, so that a negative one means binding. It has no zero-point, thermal or spin–orbit term.", "method": "Plane-wave PAW DFT, with a dipole correction and Gaussian smearing of 0.01 eV, extrapolated to none. r²SCAN+rVV10 relaxed the slabs at a cutoff of 570 eV with the Γ point. rev-vdW-DF2, RPBE-D3, HSE06-D3 and ωB97M-V are self-consistent single points on those structures, at 510 eV (570 for ωB97M-V). D3 is the dftd3 library's, with zero damping for RPBE and Becke–Johnson damping for HSE06. The free adsorbate is in a box, at Γ. The DFT code's cutoffs are the middle of a smooth edge, and its single points have its search for lower electronic states. The slab's runs have no spin, and that with the adsorbate was tested for a magnetic state.", "slab": "The slab was cut from the bulk crystal, with 3 trilayers, of which the lowest is held. Its back is bare and relaxed. Its cell has 72 O and 36 Hf, and one adsorbate on one side, which is 0.76 per nm².", "search": "The learned potential PET-MAD with D3 proposed poses from 80 starts and 24 further moves, and a second search proposed other sites for a product. DFT took a few steps in 19 trials, and went on to relax 14. The search was for the whole molecule, and didn't look for its reactions, whose products may lie much lower. Starts were put in contact, so a barrier may lie between the gas and a structure here.", "known_errors": "Against 25 measured energies of small molecules on bare MgO, TiO₂ and ZnO, r²SCAN+rVV10 passed our check. It missed them by 0.12 eV on average (20% of their mean), always binding too strongly, and changes between like cases by 0.08 eV (23%). The other methods' errors in the energies were 9% in rev-vdW-DF2, 17% in RPBE-D3, 24% in HSE06-D3 and 19% in ωB97M-V. None of those adsorbates split or took the slab's atoms, so this case counts as unchecked. In 76 adsorptions of molecules on silicon and, less often, its oxide and nitride, mostly weak ones, the mean differences from our values corrected to CCSD(T) were 8% (0.05 eV) for r²SCAN+rVV10, 10% for rev-vdW-DF2, 12% for ωB97M-V, 15% for RPBE-D3 and 17% for HSE06-D3. In 70 random cases, two searches that were at least as thorough as this one differed by over 0.05 eV in five (by up to 1.2 eV, or about 50%), and in a sixth only one of them found a minimum with the molecule whole. So a lower structure is missed in a few per cent or more. In 25 cases, 1.3 to 2 times the area moved the energy by 0.02 eV on average (1%), and 0.19 at most. In 27 cases on nine crystalline faces, a slab half as thick again moved it by 0.01 eV on average (1%) and 0.08 at most, but on rutile TiO₂(110) the thickness moved it by up to 0.3 eV (12%).", "outcome": "No start stayed whole when DFT relaxed it, even one that began with no bond to the surface, so there is no value for the whole adsorbate. The rest is for the lowest product of those starts or of the same at other sites, which needn't be the lowest that there is.", "energy_of_that_product_eV": {"r²SCAN+rVV10": -2.21, "rev-vdW-DF2": -1.91, "RPBE-D3": -1.76, "HSE06-D3": -2.23, "ωB97M-V": -2.29}, "agreement": "The 5 functionals agree on the sign. They span 0.53 eV, or 24% of r²SCAN+rVV10's value.", "in_r²SCAN+rVV10": {"geometry": {"about": "A bond here is a distance within 0.4 Å of the sum of two covalent radii, or 0.3 Å with H.", "binding": "It is split into Cl (bonded to the surface's Hf) and H (bonded to the surface's O). Within the adsorbate 1 Cl–H bond opened.", "bonds_to_the_surface": {"adsorbate Cl to surface Hf (which had bonds to 6 O)": {"ang": [2.54], "bond_index_ICOBI": [0.59]}, "adsorbate H to surface O (which had bonds to 2 Hf)": {"ang": [0.96], "bond_index_ICOBI": [0.78]}}, "height_of_its_lowest_Cl_over_the_outermost_O_ang": 0.93, "largest_move_in_the_slab_but_for_H_ang": {"O": 0.37}, "shortest_distance_to_its_periodic_images_ang": 9.33}, "rVV10's_term_within_the_whole_eV": -0.23, "bader_charges_e": {"net_on_the_adsorbate's_atoms": -0.13, "at_its_closest_bonds_before_and_after": {"adsorbate Cl": [-0.29, -0.73], "surface Hf (which had bonds to 6 O)": [2.69, 2.69], "adsorbate H": [0.29, 0.6], "surface O (which had bonds to 2 Hf)": [-1.25, -1.3]}}, "dipole_of_the_free_adsorbate_debye": 1.12, "shift_of_the_vacuum_level_on_adsorption_eV": 0.08, "other_relaxed_structures": [{"binding": "It is split into Cl (bonded to the surface's Hf) and H (bonded to the surface's O). Within the adsorbate 1 Cl–H bond opened.", "energy_from_the_same_zero_eV": -2.16}], "structure": {"about": "In Å, from the slab's nearest atom, with z along the outward normal.", "cell_ang": [[11.87, 0.0, 0.0], [-4.945, 11.033, 0.0], [0.0, 0.0, 26.0]], "adsorbate": ["Cl 1.34 -3.05 0.88", "H -0.08 -0.65 0.71"], "nearest_atoms_of_the_slab": ["O 0.00 0.00 0.00", "Hf 1.03 -4.17 -1.38", "Hf 1.17 -0.82 -1.63", "O -0.21 -2.33 -1.56", "Hf -1.61 0.97 -1.04", "O 3.05 -4.70 -0.80", "O -2.71 -0.88 -0.61", "O 2.96 -0.80 -0.58", "O 2.23 -2.63 -2.21", "Hf 4.07 -2.75 -0.92", "O -0.92 -4.69 -1.03", "O -0.55 0.27 -2.55", "O -0.22 2.56 -0.95", "Hf -2.14 -2.98 -1.29"]}}, "orbital_levels_from_the_vacuum_eV": {"about": "A thin slab's edges differ from a thick crystal's, and may be those of either face. An empty level within 1.2 eV of the vacuum is left out.", "r²SCAN+rVV10": {"clean_slab_over_the_whole_zone": {"highest_filled": -6.84, "lowest_empty": -2.36}, "free_adsorbate": {"highest_filled": -8.34}, "clean_slab_on_the_mesh": {"highest_filled": -6.86, "lowest_empty": -2.3}, "with_the_adsorbate_on_the_mesh": {"highest_filled": -6.95, "lowest_empty": -2.41, "shares_of_those_on_the_adsorbate": [0.0, 0.0]}}, "HSE06": {"clean_slab_over_the_whole_zone": {"highest_filled": -7.52, "lowest_empty": -1.91}, "free_adsorbate": {"highest_filled": -9.09}, "with_the_adsorbate_on_the_mesh": {"highest_filled": -7.63, "lowest_empty": -1.97, "shares_of_those_on_the_adsorbate": [0.0, 0.01]}}}, "runs_below": "They are those on the slab with its adsorbate, and any that ran out of memory. The references' had like inputs, and are left out with their warnings. The first steps were stopped after six on purpose, which the DFT code can call a failure.", "run_times": ["search for poses with the learned potential PET-MAD-S 1.6.0 and D3 (110 atoms): 1,582 s on 16 vCPUs (AMD EPYC).", "r²SCAN+rVV10 first steps from several poses in the DFT code, 6 runs (110 atoms): 216 to 677 s each on 8 vCPUs (AMD EPYC).", "r²SCAN+rVV10 relaxation, 14 runs (110 atoms): 130 to 479 s each on 8 vCPUs (AMD EPYC).", "relaxations with a learned potential, and not DFT (110 atoms): 36 s on one shared H100.", "r²SCAN+rVV10 single point, 2 runs (110 atoms): 290 to 542 s each on 8 vCPUs (AMD EPYC, Intel Xeon).", "rev-vdW-DF2 and RPBE single points (110 atoms): 76 s on 8 vCPUs (AMD EPYC).", "HSE06 single point (110 atoms): 17 s on one H200.", "ωB97M-V single point (110 atoms): 32 s on one H200."]}